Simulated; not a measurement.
{"formula": "V4CoRh4", "space_group": "I4/mmm", "property": "electric field gradients and quadrupole couplings", "method": {"name": "r²SCAN", "program": "dft", "known_error": "In our tests on 74 crystals, none a known magnet or with a U, 83 quadrupole couplings lay typically 10% from the measured ones, but small ones can be far off, and in four salts with nearly degenerate d orbitals Fe's Mössbauer splittings were mostly 1.6 to 3 times too large."}, "notes": ["The gradients are for atoms at rest. Vzz is the tensor's principal value of largest size. A coupling is the size of eQVzz/h, for the isotope's tabulated quadrupole moment Q (Stone, IAEA, INDC(NDS)-0833, 2021).", "The gradients are those of the magnetic state, whose order, uneven filling of the orbitals or slight distortion can give a site a gradient or an asymmetry that the structure's symmetry forbids. Where it makes a site's atoms differ, the largest is given. An NQR line leaves out the hyperfine field of that order, which would split it.", "The remaining notes are on the crystal's structure and ground state.", "r²SCAN puts the magnetic metals Cr, Fe and Co too low in energy beside many of their compounds, so one that has been made can seem unstable, most of all where that element is among its competing phases.", "r²SCAN can give a metal moments that are too large, or that the real one lacks, and can choose the wrong order."], "caution": "Some of these results are doubtful; see the notes after them.", "values": {"sites": {"V": {"Vzz_1e21_V_per_m2": -0.7, "asymmetry": 0.08, "Vzz_axis": "at right angles to c (towards a neighbouring Rh)", "isotope": "51V", "quadrupole_coupling_size_MHz": 0.877, "highest_NQR_line_MHz": 0.188}, "Co": {"Vzz_1e21_V_per_m2": -3.65, "asymmetry": 0.0, "isotope": "59Co", "quadrupole_coupling_size_MHz": 37.1, "highest_NQR_line_MHz": 7.94}, "Rh": {"Vzz_1e21_V_per_m2": -3.07, "asymmetry": 0.39}}}, "structure": {"cell": {"a": 8.038, "c": 3.68}, "sites": [["V", "8i", 0.321, 0, 0], ["Co", "2a", 0, 0, 0], ["Rh", "8h", 0.3359, 0.3359, 0]], "relaxed_in": "r²SCAN", "starting_structure": "a calculated one from the Alexandria database"}, "ground_state": {"method": "r²SCAN", "program": "dft", "energy_above_hull_meV_per_atom": 104, "magnetic_order": "ferrimagnetic", "kind_of_order_is_decided_in_this_method": false}, "notes_on_the_results": {"notes": ["Among the atoms of V, Vzz lies along 2 different directions.", "By Löwdin's projections, V's d orbitals hold 3.86 electrons, and dxy + dx²−y² − (dxz + dyz)/2 − dz² is −0.01, with z along the axis of Vzz. These counts move charge from anions to cations, so they compare only between sites with like neighbours, and to about 0.03 electron. A positive imbalance makes Vzz more positive, but uneven p orbitals, which aren't counted, often outweigh it.", "At Co and Rh, a coarser mesh of k-points may change the gradient by up to a quarter, or by 0.04 × 10²¹ V/m² where it is small.", "The remaining notes are on the crystal's structure and ground state.", "The magnetic order is undecided, since the lowest states are too close to rank with confidence."]}, "run_times": {"this_property": ["r²SCAN single point with electric field gradients, 2 runs (9 atoms, spin-polarised): 2.1 min (3,993 k-points) and 2.3 min (1,536 k-points) on 16 vCPUs (Intel Xeon).", "r²SCAN single point (9 atoms, 1,280 k-points, spin-polarised): 31 s on 16 vCPUs (AMD EPYC).", "Together these used 78 vCPU-minutes."]}}